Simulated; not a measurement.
{"formula": "C2H8NO6P", "space_group": "P2_1/c", "property": "relaxed structure and formation energy", "method": {"name": "r²SCAN+rVV10", "program": "dft", "known_error": "On molecular and organic crystals with hydrogen in our tests, none with a Hubbard U, it put 14 formation energies 0.1 eV per atom below their measured enthalpies, and made volumes 5% too small, on average. Its competing phases and elements may have used any of our builds. Put on one zero, their energies agreed within 0.13 meV per atom in nine of ten, but about one magnetic run in fifty ended in another state."}, "notes": ["The hull is built from a list of measured and predicted phases of these elements, in the same method. Most of those were relaxed by a learned potential and then loosely by DFT, which in a few left the potential's cell as it was.", "The formation energy leaves out zero-point energy, which matters with so much hydrogen, and in our tests those of compounds rich in N–H bonds lay 0.06 to 0.19 eV per atom below their measured enthalpies.", "The cohesive energy is relative to free atoms, and not to free molecules.", "An organic compound can lie far above the hull and still keep, since its bonds change only over high barriers.", "The groups are judged by their atoms' distances, and leave out bonds to metals.", "A label such as C1 counts that element's sites, in the structure's order.", "The formation energy is relative to graphite, H₂ molecules, black P (measured enthalpies usually start from red P or else from white P, which lies higher), O₂ molecules and N₂ molecules.", "In a crystal of molecules, the gap in r²SCAN+rVV10 was typically 35 to 45% narrower than by G₀W₀ in our tests."], "structure": {"cell": {"a": 9.493, "b": 7.65, "c": 9.174, "beta": 114.36}, "sites": [["C", "4e", 0.0141, 0.0882, 0.2772], ["C", "4e", 0.1365, 0.6443, 0.2198], ["H", "4e", 0.1144, 0.7479, 0.1315], ["H", "4e", 0.1246, 0.0633, 0.1418], ["H", "4e", 0.1838, 0.5333, 0.1806], ["H", "4e", 0.221, 0.6723, 0.9032], ["H", "4e", 0.2616, 0.6215, 0.4691], ["H", "4e", 0.3594, 0.7196, 0.3749], ["H", "4e", 0.3691, 0.2223, 0.9227], ["H", "4e", 0.4481, 0.0501, 0.6237], ["P", "4e", 0.3989, 0.1536, 0.2236], ["O", "4e", 0.0186, 0.1019, 0.1368], ["O", "4e", 0.119, 0.0322, 0.398], ["O", "4e", 0.2809, 0.011, 0.1469], ["O", "4e", 0.3355, 0.2033, 0.8039], ["O", "4e", 0.4462, 0.2497, 0.105], ["O", "4e", 0.4512, 0.5813, 0.1376], ["N", "4e", 0.2513, 0.706, 0.3767]], "relaxed_in": "r²SCAN+rVV10", "before_relaxation": {"source": "a measured one from the Crystallography Open Database", "space_group": "P2_1/c", "cell": {"a": 9.58, "b": 7.84, "c": 9.249, "beta": 114.7}, "sites": [["C", "4e", 0.0104, 0.0815, 0.2723], ["C", "4e", 0.1385, 0.6364, 0.2252], ["H", "4e", 0.123, 0.727, 0.15], ["H", "4e", 0.124, 0.074, 0.143], ["H", "4e", 0.181, 0.539, 0.2], ["H", "4e", 0.22, 0.699, 0.904], ["H", "4e", 0.259, 0.626, 0.465], ["H", "4e", 0.346, 0.707, 0.374], ["H", "4e", 0.372, 0.222, 0.909], ["H", "4e", 0.458, 0.014, 0.634], ["P", "4e", 0.4002, 0.1541, 0.2227], ["O", "4e", 0.0182, 0.1048, 0.1366], ["O", "4e", 0.1107, 0.0201, 0.3891], ["O", "4e", 0.2804, 0.0205, 0.1446], ["O", "4e", 0.3417, 0.2085, 0.8062], ["O", "4e", 0.4486, 0.249, 0.1091], ["O", "4e", 0.4533, 0.5781, 0.1421], ["N", "4e", 0.2519, 0.6985, 0.3809]]}}, "values": {"formation_energy_eV_per_atom": -1.1, "energy_above_hull_meV_per_atom": 58, "cohesive_energy_eV_per_atom": 4.41, "band_gap_eV": 5.66, "gap_is_direct": true, "least_direct_gap_eV": 5.66, "density_g_per_cm3": 1.89, "volume_Å3_per_atom": 8.43, "magnetic_order": "none", "covalent_groups_of_non_metals_per_formula_unit": {"C2H6NO2": 1, "H2PO4": 1}, "dimensions_of_bonding": 0, "is_polar": false, "nearest_neighbours_Å": {"H–O": 1.01, "H–N": 1.03, "C–H": 1.09, "C–O": 1.22, "P–O": 1.51}, "neighbours": {"C1": "2 O at 1.22 and 1.31 Å (125° apart) and 1 C at 1.50 Å", "C2": "2 H at 1.09 Å (108° apart), 1 N at 1.48 Å and 1 C at 1.50 Å (N–C–C 113°)", "H1 and H3": "1 C at 1.09 Å", "H2, H7 and H8": "1 O at 1.01 to 1.03 Å, facing 1 O at 1.52 to 1.54 Å (O–H···O 171 to 179°)", "H4, H5 and H6": "1 N at 1.03 to 1.04 Å, facing 1 O at 1.79 to 1.86 Å (N–H···O 164 to 174°)", "P": "4 O (1 at 1.51, 1 at 1.53 and 2 at 1.57 Å)", "O1": "1 H at 1.03 Å and 1 C at 1.31 Å", "O2": "1 C at 1.22 Å", "O3 and O5": "1 P at 1.51 to 1.53 Å", "O4 and O6": "1 H at 1.01 Å and 1 P at 1.57 Å", "N": "3 H (1 at 1.03 and 2 at 1.04 Å) and 1 C at 1.48 Å"}, "lowest_mixture_of_other_formulas": [{"formula": "NH4H2PO4", "space_group": "Fdd2", "share_of_atoms": 0.667, "formation_energy_eV_per_atom": -1.296, "structure_is_from": "the Materials Project"}, {"formula": "H2O", "space_group": "R-3", "share_of_atoms": 0.167, "formation_energy_eV_per_atom": -1.067, "structure_is_from": "the Materials Project"}, {"formula": "CO2", "space_group": "Pa-3", "share_of_atoms": 0.083, "formation_energy_eV_per_atom": -1.384, "structure_is_from": "the Materials Project"}, {"formula": "C", "share_of_atoms": 0.083}], "energy_above_that_mixture_meV_per_atom": 58}, "measured": ["Measured at an unlisted temperature: a = 9.580 Å, b = 7.840 Å, c = 9.249 Å and β = 114.70° (Averbuch-Pouchot et al., Acta Crystallographica, Section C: Crystal Structure Communications, 1988; COD 2000066). The relaxed volume is 3.8% smaller. In the measured cell, the relaxed fractional coordinates put every atom but H within 0.13 Å of its measured place, and every H within 0.31 Å. A measured place of H is often rough, above all where it was found with X-rays, which hardly see H and put it too near the atom that it is bonded to.", "Measured: volume 8.77 Å³/atom (diffraction)."], "notes_on_the_results": {"notes": ["DFT reaches this structure both by itself and after a learned potential has taken the relaxation's first steps. No distortion of lower symmetry was looked for, except any that an order of spins or orbitals brings, so the crystal may be unstable against one.", "The strongest bonds, judged by their lengths, form separate C₂H₆O₂N and H₂PO₄ groups, and the shortest contact between those is H–O at 1.52 Å. Between atoms other than H it is O–O at 2.54 Å.", "No other structure of this formula was found to lie lower.", "No moments survive from a start with parallel spins.", "The band gap is direct, at the zone-boundary point k = (0.5, 0, 0). Here k is in the reciprocal axes of the conventional cell."]}, "run_times": {"relaxation_and_ground_state": ["The learned potential PET-MAD, first guess at the structure, which DFT may not use (72 atoms): 36 s on 4 vCPUs (AMD EPYC).", "r²SCAN+rVV10 single point, 2 runs (72 atoms, 16 k-points, spin-polarised): 22 to 28 s each on 16 vCPUs (Intel Xeon).", "r²SCAN+rVV10 relaxation, 4 runs (72 atoms): from 19 s (18 k-points, 3 steps) to 55 s (18 k-points, 8 steps) on 16 vCPUs (Intel Xeon), summing to 2.5 min.", "r²SCAN+rVV10 single point with band energies, 2 runs (72 atoms, 3×3×3 k-mesh): 47 s (bands at 38 k-points) and 77 s (bands at 68 k-points) on 16 vCPUs (Intel Xeon).", "Together these used 89 vCPU-minutes."]}}